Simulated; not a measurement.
{"formula": "CaTaSbO6", "space_group": "P-31c", "property": "Bader charges", "method": {"name": "r²SCAN, with Bader's analysis of the density", "program": "our DFT code", "known_error": "In our tests on over 100 crystals, our DFT code's and VASP's mean charges of an element differed by 0.01 e in the median, and by about 0.3 e at most, in perchlorates, where our DFT code's match a calculation with all the electrons."}, "notes": ["A Bader charge is not an oxidation state: in a salt it's usually smaller, and in an alloy it also counts how the atoms share the space.", "Our own script averages the atoms' charges, and gives any maximum of the density on a bond between two like atoms of a non-metal or metalloid to those atoms.", "The values leave out spin–orbit coupling.", "The remaining notes are on the crystal's structure and ground state.", "In a wide-gap oxide of Ti, V, Nb, Ta, Mo or W, the gap in r²SCAN is typically 0 to 15% below the measured edge of absorption, by our tests."], "values": {"mean_charges_e": {"Ca": 1.69, "Ta": 3.02, "Sb": 3.07, "O": -1.3}, "mean_basin_volumes_Å3": {"Ca": 12.6, "Ta": 9.1, "Sb": 8.9, "O": 15.0}}, "structure": {"cell": {"a": 5.287, "c": 9.955}, "sites": [["Ca", "2b", 0, 0, 0], ["Ta", "2c", "1/3", "2/3", 0.25], ["Sb", "2d", "2/3", "1/3", 0.25], ["O", "12i", -0.001, 0.3705, 0.1413]], "relaxed_in": "r²SCAN", "starting_structure": "a calculated one from the Alexandria database"}, "ground_state": {"method": "r²SCAN", "program": "our DFT code", "energy_above_hull_meV_per_atom": 63, "magnetic_order": "none"}, "run_times": {"this_property": ["Our DFT code, r²SCAN single point with Bader charges (18 atoms, 196 k-points): 25 s on 4 vCPUs (AMD EPYC)."]}}